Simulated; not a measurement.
{"formula": "BaW2TeO9", "space_group": "P2_1", "property": "point defect", "of": {"defect": "W on Te's site"}, "method": {"name": "HSE06 supercell at one k-point, with the atoms held where r²SCAN left them after a search in PBEsol, and corrected for its size, with a higher spin's energy counted from its closed shell's by a second code", "program": "VASP 6.6.1, with our DFT code for the band gap and the permittivities, our DFT code for the energy of a higher spin against its closed shell, and pydefect 0.10.1 for the correction", "known_error": "This sort of defect wasn't checked systematically, but donors' levels deeper than 0.1 eV were 0.3 eV from measured ones on average, and anion vacancies' 0.5 eV. None of those checks against measurement had a state whose energy was counted from its closed shell's by a second code, as one is here."}, "notes": ["Charges from +2 to −2 were calculated, in a supercell of 104 atoms whose images lie 11.6 Å apart. There, at one mean-value k-point, away from Γ, VASP relaxed 17 defect structures with PBEsol, and then, with r²SCAN, the best at each charge that the defect held. A relaxation stops, often at its first step in the second functional, once it is predicted to gain under 4 meV more in the first or 8 meV in the second, and that gain is counted. One that runs out of steps may have up to 50 meV left. The size correction (after Kumagai and Oba) uses a static permittivity of 13 to 23 by axis.", "Where W has a partly filled d or f shell, its levels are less sure, since its structures and spins come from semilocal functionals, and a hybrid too can misplace such a shell.", "The remaining notes are on the crystal's structure and ground state.", "A real form can lie above another if it is made at high pressure or temperature. DFT can also misrank two forms, as r²SCAN puts rutile above anatase, and hcp Co above bcc.", "In a wide-gap oxide of Ti, V, Nb, Ta, Mo or W, the gap in r²SCAN is typically 0 to 15% below the measured edge of absorption, by our tests."], "caution": "Some of these results are doubtful; see the notes after them.", "values": {"host_band_gap_eV": 4.61, "stable_charges": [2, 1, 0, -2], "further_charges_may_be_stable": true, "transition_levels": [{"charges": "+2/+1", "above_valence_band_eV": 3.18, "below_conduction_band_eV": 1.43}, {"charges": "+1/0", "above_valence_band_eV": 3.54, "below_conduction_band_eV": 1.07}, {"charges": "0/-2", "above_valence_band_eV": 4.08, "below_conduction_band_eV": 0.53}]}, "structure": {"cell": {"a": 5.518, "b": 7.471, "c": 8.914, "beta": 90.38}, "sites": [["Ba", "2a", 0.2339, 0, 0.4372], ["W", "2a", 0.2797, 0.5201, 0.2638], ["W", "2a", 0.2777, 0.6985, 0.8243], ["Te", "2a", 0.1231, 0.2588, 0.9134], ["O", "2a", 0.0117, 0.144, 0.7037], ["O", "2a", 0.0399, 0.4813, 0.8289], ["O", "2a", 0.0494, 0.3413, 0.1254], ["O", "2a", 0.2074, 0.6779, 0.0564], ["O", "2a", 0.2123, 0.7195, 0.6314], ["O", "2a", 0.2692, 0.3719, 0.416], ["O", "2a", 0.4668, 0.9047, 0.8562], ["O", "2a", 0.4826, 0.0463, 0.1712], ["O", "2a", 0.478, 0.6844, 0.3334]], "relaxed_in": "r²SCAN", "starting_structure": "a measured one from the Crystallography Open Database"}, "ground_state": {"method": "r²SCAN", "program": "our DFT code", "energy_above_hull_meV_per_atom": 8, "magnetic_order": "none"}, "notes_on_the_results": {"notes": ["VASP then ran HSE06 on five of the defect's structures and on the perfect cell, with the atoms held. Those are the states that were stable in r²SCAN or might become so, with any other spin that lay lowest in PBEsol but that neither of the two could hold, and the hybrid hasn't tested any other charge. The valence-band top is the perfect cell's highest level, moved by r²SCAN's step from its k-point to the true top, and the gap of 4.6 eV is HSE06's by our DFT code. These values leave out spin–orbit coupling, which narrows the ground state's gap by 0.08 eV.", "As the Fermi level rises through the gap, the defect's charge goes from +2 to +1, then 0, then −2. (+2/+1) lies 3.18 eV above the valence-band top and 1.43 eV below the conduction-band bottom. (+1/0) lies 3.54 eV above the valence-band top and 1.07 eV below the conduction-band bottom. (0/−2) lies 4.08 eV above the valence-band top and 0.53 eV below the conduction-band bottom. It takes more than one electron at once, but there the charge −1 lies 0.09 eV higher, so near that a negative U isn't shown.", "At a charge of +2, it has 5 O at 1.76 to 2.00 Å, where Te had 4 O at 1.88 to 2.14 Å, and lies 0.3 Å off the site, and one O atom has moved 1.4 Å towards the defect's site. At a charge of +1, with one unpaired electron and 73% of the atoms' spin on one W, it has 5 O at 1.77 to 2.01 Å, where Te had 4 O at 1.88 to 2.14 Å, and one O atom has moved 1.5 Å towards the defect's site. At a charge of 0, with two unpaired electrons and 84% of the atoms' spin on two W, it has 5 O at 1.81 to 2.03 Å, where Te had 4 O at 1.88 to 2.14 Å, and lies 0.3 Å off the site, and one O atom has moved 1.2 Å towards the defect's site. At a charge of −2, with two unpaired electrons and 75% of the atoms' spin on one W, it has 4 O at 1.89 to 2.07 Å, where Te had 4 O at 1.88 to 2.14 Å, and lies 0.9 Å off the site, and one Te atom has moved 0.8 Å towards the defect's site.", "Where a closed shell's last filled and first empty orbitals lay close in energy and were at least partly localised, our DFT code relaxed it in r²SCAN both without spin and as a triplet. For the charge of −2, where they lay 0.50 eV apart, the triplet was then relaxed in VASP too, and there it lies 0.07 eV lower than the closed shell, and so takes its place. So the spin at −2 is unsure in r²SCAN. Our DFT code then ran HSE06 on both spins, each held at its own structure in r²SCAN. The higher spin's energy is VASP's for the closed shell plus our DFT code's difference, and its atoms' spins are our DFT code's, by Hirshfeld's partition. In HSE06 the triplet at −2 is 0.11 eV lower than the closed shell, and takes its place. That is too near for HSE06 to settle the spin. No state with opposed spins and no net moment was sought.", "At a charge of +1, HSE06 leaves a force of 1.2 eV/Å, net of any in the perfect cell, on an atom, so that state might gain up to some tenths of an eV by relaxing.", "Each charge's spin was chosen at a k-point that splits degenerate levels, and in PBEsol unless another came close there or a triplet was run as above, so a higher one may be the true one. Only the nearest neighbours are listed, so longer bonds may be left out.", "In the study in r²SCAN, the last electron at a charge of −2 is bound hardly more deeply, if at all, than one that traps itself in the perfect crystal, which gains 0.67 eV with its self-interaction avoided. So it may belong or pass to the host, and that charge may not be stable. In such a compound of W, HSE06's gap may be too wide as well as too narrow, and the levels' depths err with it.", "The remaining notes are on the crystal's structure and ground state.", "The crystal lies 8 meV per atom above another structure of this formula, in space group Pnma."]}, "run_times": {"this_property": ["Our DFT code, HSE06 single point with band energies (26 atoms, 16 k-points, bands at 5 k-points): 3.2 min on 16 vCPUs (AMD EPYC).", "Our DFT code, r²SCAN single point with band energies (26 atoms, 48 k-points, bands at 4 k-points): 15 s on 16 vCPUs (AMD EPYC).", "Our DFT code, r²SCAN DFPT Γ-point phonons, permittivity and Born charges with their ground state (26 atoms, 24 k-points, further k-points of its own for the field's response): 88 s on 16 vCPUs (AMD EPYC).", "pydefect, finite-size charge corrections, 22 runs: 2 to 3 s each on 4 vCPUs, summing to 57 s.", "Our DFT code, r²SCAN relaxation of a supercell's atoms, to compare its spins, 2 runs (104 atoms, 1 k-point): 5.7 min (4 steps) and 21 min (spin-polarised, 7 steps) on 4 vCPUs (Intel Xeon).", "Our DFT code, HSE06 single point of a supercell, to compare its spins, 2 runs (104 atoms, 1 k-point): 6.1 min and 11 min (spin-polarised) on 4 vCPUs (Intel Xeon).", "Its runs, timed or not, include those on the perfect crystal, and the semilocal search for the defect's structures."]}}